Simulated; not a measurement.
{"molecule": "PtCl2(cod)", "what": "The cross section and rate for the ionisation of dichloro(1,5-cyclooctadiene)platinum by electrons, with its polarisability, in the gas", "formula": "C8H12Cl2Pt", "ligands": {"cod": "1,5-cyclooctadiene"}, "about": "Each species is calculated as one molecule in vacuum, in its lowest form found. Molecules are chosen to fill series, and some have never been made.", "series": ["The ions of MCl2(cod), in the gas", "The ions of PtCl2L (L neutral), in the gas"], "method": {"structure": "The lowest form found of the neutral, a singlet, from starts that the learned potential OrbMol-v2 proposed. It was relaxed in ωB97X-D3(BJ), in PySCF.", "cross_section": "The binary-encounter-Bethe (BEB) model of Kim and Rudd (Phys. Rev. A 50, 3954), a formula with no fitted constant, on the binding and kinetic energies of Hartree–Fock orbitals from PySCF 2.15.1. Those are in def2-TZVP. The level with the largest share (89%) of the orbital that ωB97X-D3(BJ)'s ion lacks is moved to ωB97M-V's vertical ionisation energy, as is any that lies above that, and the others keep Hartree–Fock's energies, which are often too deep. The rates depend strongly on those levels, so they're rougher than the peak. It's the total over all the ions that a collision gives, but leaves out excitation followed by autoionisation. Orbitals of like energies are listed together. Atoms beyond Ne have that basis uncontracted, and SBKJC core potentials, after Huo and Kim (Chem. Phys. Lett. 319, 576). Ionisation from those cores is left out.", "on_G₀W₀'s_levels": "The same sum, on ωB97X-D3(BJ)'s orbitals in that basis, with their binding energies from PySCF's G₀W₀ (density-fitted, by analytic continuation), and with no level moved. Each estimates a band of the photoelectron spectrum, without spin–orbit coupling, though beyond about 20 eV a real band often breaks up into satellites. Levels that DFT puts deeper than 40 eV only keep DFT's energies, and are marked so. A level's make-up is Löwdin's, in the free atoms' orbitals.", "dipole_and_polarisability": "ωB97M-V without its VV10 term, in PySCF, with all electrons in x2c-TZVPPall and diffuse functions. The polarisability is the electronic part alone, from the dipole in small static fields."}, "checks_against_measurements": ["On 1 measured peak cross section of a transition metal's compound, BEB on Hartree–Fock's levels is off by 0.30 Å² (2.0%), but that is too few to judge. BEB on G₀W₀'s levels is off by 9.7%.", "The rates, and the cross sections away from the peak, aren't checked.", "On 23 measured first photoelectron bands of transition metals' compounds (mostly closed shells), G₀W₀ is off by a mean of 0.25 eV (2.6%) and at most 0.7 eV, which passes the limit of 5% that was set beforehand. Their deeper levels aren't checked.", "On 16 measured polarisabilities (of hydrides, halides, three metallocenes and OsO4), ωB97M-V is off by a mean of 0.31 Å³ (3.6%), which passes the limit of 6% that was set beforehand, as do its trends. It had no case like this one, so this counts as unchecked."], "vertical_ionisation_energy_eV": {"ωB97M-V": 9.01, "PBE0-D3(BJ)": 8.72, "r²SCAN-D4": 8.53, "B2GP-PLYP-D3(BJ)": 8.83}, "Hartree–Fock_orbitals_[binding_eV,kinetic_eV,electrons]": [[10.2, 26.4, 2], [10.2, 32.7, 4, "moved to the ionisation energy"], [10.6, 31.3, 2], [11.2, 36.5, 2], [11.5, 27.7, 2], [12.0, 46.1, 2], [13.1, 35.2, 2], [13.3, 49.8, 4], [13.9, 36.9, 4], [14.1, 43.2, 4], [14.7, 31.3, 2], [15.0, 36.0, 2], [15.6, 33.7, 4], [17.1, 34.7, 2], [17.2, 28.2, 4], [18.4, 28.0, 4], [19.8, 29.2, 2], [20.5, 29.2, 2], [21.8, 35.8, 2], [23.5, 36.6, 2], [26.0, 37.6, 2], [26.8, 34.2, 2], [27.3, 15.6, 2], [27.8, 18.9, 2], [29.9, 38.4, 4], [32.0, 35.3, 2], [72.3, 63.9, 6], [122.4, 49.0, 2], [307.0, 435.9, 16]], "BEB_cross_section_Å²": {"10 eV": 0.332, "12 eV": 1.57, "15 eV": 4.52, "20 eV": 10.7, "30 eV": 20.0, "50 eV": 28.1, "70 eV": 29.8, "100 eV": 29.1, "200 eV": 23.2, "500 eV": 13.6, "1000 eV": 8.27}, "its_peak": {"eV": 75, "Å²": 29.9}, "BEB_rate_coefficient_for_Maxwellian_electrons_m³_per_s": {"kT = 2 eV": {"value": 8.4e-16, "with_the_methods'_highest_and_lowest_ionisation_energies": [8.4e-16, 1e-15]}, "kT = 3 eV": {"value": 6.4e-15, "with_the_methods'_highest_and_lowest_ionisation_energies": [6.4e-15, 7.1e-15]}, "kT = 5 eV": {"value": 4e-14, "with_the_methods'_highest_and_lowest_ionisation_energies": [4e-14, 4.2e-14]}, "kT = 10 eV": {"value": 2e-13, "with_the_methods'_highest_and_lowest_ionisation_energies": [2e-13, 2.1e-13]}}, "on_G₀W₀'s_levels": {"G₀W₀_levels_[binding_eV,kinetic_eV,electrons,make-up]": [[9.2, 35.2, 4, "76% Cl 3p"], [9.6, 26.5, 2, "91% Cl 3p"], [9.7, 32.9, 2, "71% Cl 3p"], [9.8, 45.1, 2, "43% Pt 5d, 37% Cl 3p"], [10.6, 43.2, 2, "42% C 2p, 35% Pt 5d"], [10.9, 29.3, 2, "46% Cl 3p, 44% C 2p"], [11.5, 47.6, 4, "58% Pt 5d"], [12.0, 44.6, 2, "44% Pt 5d, 27% C 2p"], [12.2, 34.5, 2, "44% C 2p, 30% H 1s"], [12.4, 39.3, 2, "48% C 2p, 21% Pt 5d"], [12.7, 36.4, 2, "72% C 2p"], [12.8, 33.8, 2, "35% Cl 3p, 34% C 2p"], [13.5, 32.1, 2, "58% C 2p, 32% H 1s"], [14.0, 35.4, 6, "59% C 2p"], [15.3, 34.7, 2, "79% C 2p"], [15.7, 29.0, 4, "68% C 2p, 25% H 1s"], [16.6, 28.6, 4, "66% C 2p, 22% H 1s"], [17.7, 30.5, 2, "50% C 2p, 27% H 1s"], [18.3, 27.2, 2, "56% C 2p, 26% H 1s"], [19.2, 36.5, 2, "45% C 2p, 29% C 2s"], [20.7, 37.5, 2, "42% C 2p, 31% C 2s"], [22.6, 38.5, 2, "46% C 2s, 32% C 2p"], [23.0, 16.0, 2, "93% Cl 3s"], [23.1, 35.7, 2, "39% C 2s, 28% C 2p"], [23.5, 18.3, 2, "70% Cl 3s"], [25.5, 39.3, 4, "62% C 2s"], [27.2, 35.7, 2, "67% C 2s"], [64.6, 64.5, 6, "99% Pt 5p", "DFT's"], [110.5, 50.3, 2, "97% Pt 5s", "DFT's"], [280.8, 435.5, 16, "99% C 1s", "DFT's"]], "BEB_cross_section_Å²": {"10 eV": 0.348, "12 eV": 2.15, "15 eV": 6.39, "20 eV": 14.0, "30 eV": 24.8, "50 eV": 33.3, "70 eV": 34.8, "100 eV": 33.6, "200 eV": 26.4, "500 eV": 15.4, "1000 eV": 9.28}, "its_peak": {"eV": 71, "Å²": 34.8}, "BEB_rate_coefficient_for_Maxwellian_electrons_m³_per_s": {"kT = 2 eV": 1.1e-15, "kT = 3 eV": 8.5e-15, "kT = 5 eV": 5.2e-14, "kT = 10 eV": 2.5e-13}, "agreement": "Its first level, at 9.19 eV, is 1% above ωB97M-V's vertical ionisation energy without its spin–orbit shift. Its peak is 17% above that on Hartree–Fock's levels, and its rate at kT = 3 eV is 34% above theirs."}, "in_ωB97M-V": {"dipole_moment_D": 8.71, "mean_polarisability_Å³": 22.8}, "atoms_in_ωB97X-D3(BJ)_Å": "Pt 0.000 0.000 0.000; Cl 1.670 1.531 0.329; Cl -1.591 1.636 0.185; C 0.579 -2.572 1.411; C -0.843 -2.819 0.877; C -1.469 -1.558 0.297; C -1.426 -1.209 -1.059; C -0.693 -1.960 -2.149; C 0.709 -2.433 -1.731; C 1.393 -1.454 -0.788; C 1.356 -1.551 0.609; H 0.516 -2.193 2.442; H 1.150 -3.516 1.462; H -1.479 -3.181 1.697; H -0.848 -3.612 0.116; H -2.247 -1.075 0.897; H -2.184 -0.498 -1.403; H -1.310 -2.810 -2.493; H -0.603 -1.277 -3.007; H 0.669 -3.426 -1.261; H 1.334 -2.548 -2.629; H 2.199 -0.846 -1.209; H 2.146 -1.025 1.155", "run_times": ["ωB97X-D3(BJ) relaxations of a neutral species, with its vibrations, and its single points in four functionals and with spin–orbit coupling, and its ions at that structure, its Hartree–Fock orbitals and its dipole in small fields, in PySCF (23 atoms): 2,446 s on 16 vCPUs (AMD EPYC).", "ωB97X-D3(BJ) single points of a neutral and its cation, with the neutral's Hartree–Fock orbitals and G0W0 levels, in PySCF (23 atoms): 244 s on 16 vCPUs (AMD EPYC)."]}